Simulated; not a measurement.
{"formula": "W7MoSe16", "space_group": "P-6m2", "property": "point defect", "of": {"defect": "N on Se's site", "site": ["Se", "6n", 0.8333, 0.1667, 0.1267]}, "method": {"name": "r²SCAN+rVV10 supercell at one k-point, searched from several starting structures in PBEsol, corrected for its size, and set against HSE06's band edges", "program": "VASP 6.6.1, with our DFT code for the band edges and the permittivity, and pydefect 0.10.1 for the correction", "known_error": "Twenty-four acceptors' levels were 0.26 eV from measured ones on average, and mostly too deep; formation energies were 0.5 eV off for Schottky and Frenkel pairs, nearly all in halides, and a like calculation of neutral oxygen vacancies was 0.8 eV off."}, "notes": ["Charges from +1 to −1 were calculated, in a supercell of 72 atoms whose images lie 11.4 Å apart. There, at one mean-value k-point, away from Γ, VASP relaxed eight defect structures with PBEsol, and then, with r²SCAN+rVV10, the best at each charge that the defect held. A relaxation stops, often at its first step in the second functional, once it is predicted to gain under 4 meV more in the first or 8 meV in the second, and that gain is counted. One that runs out of steps may have up to 50 meV left. The size correction (after Kumagai and Oba) uses a static permittivity of 6.4 to 14.8 by axis. Of three sites it is on the one that is lowest at a charge of −1, by 0.01 and 0.03 eV in PBEsol. Its other charges were started only there, and on another site its levels may differ. Of the four sites that Se has, only three were calculated.", "N₂ is taken as no richer than at 1000 K and 1 bar, and all else is at 0 K.", "Only the nearest neighbours are listed, so longer bonds may be left out."], "caution": "Some of these results are doubtful; see the notes after them.", "values": {"host_band_gap_eV": 1.48, "stable_charges": [0, -1], "transition_levels": [{"charges": "0/-1", "above_valence_band_eV": 0.33, "below_conduction_band_eV": 1.16}], "formation_energy_with_fermi_level_at_valence_band_top_eV": {"0": 1.44, "-1": 1.77}, "formation_energy_with_fermi_level_in_mid_gap_eV": 1.03, "growth_for_these_energies": {"favours_the_defect": "most", "chemical_potentials_from_elements_at_0_K_eV": {"N": -1.03, "Se": -0.9}, "in_equilibrium_with": ["N₂ gas at 1000 K and 1 bar", "solid W₂MoSe₆ from our own calculations", "solid WN from OQMD"]}, "unpaired_electrons": {"0": 1, "-1": 0}}, "structure": {"cell": {"a": 6.602, "c": 13.143}, "sites": [["W", "1a", 0, 0, 0], ["W", "3j", 0.5, 0.5, 0], ["W", "3k", 0.8327, 0.1673, 0.5], ["Mo", "1d", "1/3", "2/3", 0.5], ["Se", "2g", 0, 0, 0.3737], ["Se", "2h", "1/3", "2/3", 0.1267], ["Se", "6n", 0.5001, 0.4999, 0.3734], ["Se", "6n", 0.8333, 0.1667, 0.1267]], "relaxed_in": "r²SCAN+rVV10", "starting_structure": "an ordered model of a disordered alloy, made by putting other elements into a structure from the Materials Project or the Crystallography Open Database and relaxing it with the learned potential PET-OMat"}, "ground_state": {"method": "r²SCAN+rVV10", "program": "our DFT code", "energy_above_hull_meV_per_atom": 0, "magnetic_order": "none"}, "notes_on_the_results": {"notes": ["Aligned by the mean electrostatic potential, HSE06's valence-band top lies 0.19 eV below r²SCAN+rVV10's, and its conduction-band bottom 0.20 eV above r²SCAN+rVV10's, whose gap is 1.09 eV with the supercell's settings. These values leave out spin–orbit coupling, which narrows the ground state's gap by 0.07 eV. Unless it is said below, a deep level stays put while those edges move, so its depth changes by that edge's shift.", "At a charge of 0 the hole has a wide orbital made of the band's own states, so that hole's energy is counted from the valence-band top, and moves with it from r²SCAN to HSE06.", "At a charge of −1, it has 3 W at 2.02 Å, where Se had 3 W at 2.53 Å, and lies 0.7 Å off the site. At a charge of 0, with one unpaired electron and 51% of the atoms' spin on one N and four W, it has 3 W at 2.01 Å, where Se had 3 W at 2.53 Å, and lies 0.7 Å off the site.", "The following capture's numbers are only for information, and aren't settled, since a carrier has a wide orbital, which so small a cell confines. At a charge of 0 the defect can capture an electron from the conduction-band bottom, which frees 1.16 eV. The atoms then move, by 0.7 amu^½ Å in mass-weighted distance, and give 0.03 eV to phonons, so the emission peaks at 1.13 eV. They relax too little within the cell for the phonons' energy to be told from noise, but by a classical estimate the band is 0.09 eV wide at half its height at 300 K. As it came, that energy is 42 meV, for a Huang–Rhys factor of 0.7, which is only for information. The two states' parabolas cross 11.1 eV up, which is the classical barrier to capture without light. Any error in HSE06's gap passes into these energies.", "These further numbers aren't settled. At a charge of 0 the search for a trapped hole found one that is bound by 0.34 eV, but only 14% of it lies on its leading atom. The distortion that traps the hole costs 0.17 eV, so that its light would peak at 0.97 eV.", "The remaining notes are on the crystal's structure and ground state.", "At its size, the gap in r²SCAN+rVV10 is typically 20 to 40% too narrow, by our tests, and can be under half the real one."]}, "run_times": {"this_property": ["Our DFT code, r²SCAN single point, 2 runs (24 atoms): 18 s (32 k-points) and 41 s (108 k-points) on 4 vCPUs (AMD EPYC 9R45).", "Our DFT code, r²SCAN single point with band energies (24 atoms, 32 k-points, bands at 40 k-points): 27 s on 16 vCPUs (AMD EPYC).", "Our DFT code, r²SCAN single point with band energies, 3 runs (24 atoms): from 33 s (32 k-points, bands at 8 k-points) to 36 s (75 k-points, bands at 4 k-points) on 4 vCPUs (AMD EPYC), summing to 1.7 min.", "Our DFT code, HSE06 single point with band energies (24 atoms, 32 k-points, bands at 2 k-points): 2.4 min on 32 vCPUs (AMD EPYC).", "Our DFT code, r²SCAN DFPT Γ-point phonons, permittivity and Born charges with their ground state (24 atoms, 75 k-points, further k-points of its own for the field's response): 4.9 min on 16 vCPUs (AMD EPYC).", "pydefect, finite-size charge corrections, 12 runs: 2 to 4 s each on 4 vCPUs (AMD EPYC), summing to 32 s.", "Its runs, timed or not, include those on the perfect crystal, and any on an element, but not those behind its hull of competing phases."]}}